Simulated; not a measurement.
{"material": "Au₂Bi on 3C-SiC(110)", "family": "contacts to silicon carbide", "design": {"semiconductor": "3C-SiC", "face": "(110)", "contact": "Au2Bi"}, "name": "Au₂Bi on 3C-SiC(110)", "semiconductor": "3C-SiC", "semiconductor_face": "(110)", "contact": "Au2Bi", "contact_structure": "relaxed from COD 9013900", "contact_space_group": "Fd-3m", "spin": "none, so any magnetic order is left out", "terminating_element": null, "segregated_element": null, "method": "Periodic cells of alternating semiconductor and contact, each with two interfaces and its own orientation of the contact, which takes the strain. The learned potential PET-MAD chose each cell's endings and arrangement. Our DFT code then relaxed all but the semiconductor's middle in r²SCAN (PAW, 480 eV). A barrier joins r²SCAN's Fermi level to the bulk's HSE06 band edges through the electrostatic potential in that middle, with spin–orbit coupling in the valence edge. It and the interface energy are means of the cell's two interfaces. The interface energy is against the bulk semiconductor and the strained contact, whose strain energy is the learned potential's, at the chemical potentials given, which are in the middle of any range that is left free, and against the pure element for any added atoms. That with no reservoir has each cell at the potentials that favour it least, of those that the two crystals allow. A relaxation has settled once its forces are under 0.12 eV/Å and the next step promises under 0.03 eV, or once they are under 0.35 eV/Å and two steps have gained under 0.03 eV.", "check_against_measurements": {"summary": "This method failed its comparison with measurements on such contacts. Against 8 published barriers of cleanly laid or reacted contacts on bare 6H-SiC, it was 0.39 eV off (root mean square), and 0.18 eV too high on average. Seven more, on oxygen-covered 3C-SiC, were 0.71 eV too low. Over all 15, the difference between two contacts was 0.51 eV off, which is worse than the 0.41 eV of predicting none, and had the right sign in only 12 of 23 pairs that differ by 0.2 eV or more. Most compounds, and interface energies, are unchecked. The calculated gaps are 0.11 to 0.14 eV under the measured ones in Hara's thesis (Kyoto University). So these values are this method's, and aren't known to be a real contact's.", "properties": {}}, "notes": ["with one cell, the barrier is that of the arrangement found, and another search could give a different one", "every interface is clean and at 0 K; the search lets the outer 3 to 4 Å of each crystal mix, which for a reactive metal can take up most or all of the contact, as that may be only 11 Å thick", "the search is short and can miss the lowest arrangement, and the barriers have no image lowering or band bending", "the k-mesh is shifted to leave out the zone's centre, so states at a band's very edge aren't sampled; a negative barrier means that the Fermi level lies in the band, and its size is rough", "VASP supplied the band edges' small steps from the k-mesh to the true extrema, and the spin–orbit shift"], "caution": "Some of these results are doubtful; see the notes after them.", "electron_barrier_eV": 0.44, "hole_barrier_eV": 1.78, "hse06_band_gap_eV": 2.22, "interface_energy_J_per_m2": 1.88, "interface_energy_with_no_reservoir_J_per_m2": 1.96, "values_are": "means over the cells", "cells_without_a_result": 0, "barrier_standard_error_eV": 0.27, "barrier_standard_error_is": "from the 0.27 eV by which such a contact's cells usually scatter", "chemical_potentials_against_the_elements_eV": {"Si": -0.36, "C": -0.36, "Au": 0.02, "Bi": 0.02}, "cells": [{"contact_face": "(110)", "contact_strains_percent": [-6.0, -6.0], "area_angstrom2": 40.2, "formula": "C41Au16Bi8Si42", "electron_barrier_eV": 0.44, "hole_barrier_eV": 1.78, "interface_energy_J_per_m2": 1.88, "rough_electron_barriers_at_the_semiconductors_upper_and_lower_faces_from_the_field_in_its_middle_eV": [0.39, 0.5], "k_mesh": [6, 4, 1], "largest_force_eV_per_angstrom": 0.081, "relaxation_settled": true, "thickest_mixed_layer_angstrom": 0.0, "contact_atoms": 24, "contact_atoms_over_3.6_angstrom_from_the_semiconductors": 13, "structure_from_the_learned_potential": {"lattice_angstrom": [[3.079, 4.354, 0.0], [-6.157, 4.354, 0.0], [0.781, -1.666, 35.234]], "species": ["Au", "Au", "Au", "Au", "Bi", "Bi", "Au", "Si", "C", "Si", "Si", "C", "C", "C", "Si", "Si", "C", "C", "Si", "Si", "C", "Si", "C", "Si", "C", "Si", "C", "Si", "C", "Si", "C", "Si", "C", "Si", "C", "Si", "C", "Si", "C", "Si", "C", "Si", "C", "Si", "C", "Si", "C", "Si", "C", "Si", "C", "Si", "C", "Si", "C", "Si", "C", "Si", "C", "Si", "C", "Si", "C", "Si", "C", "Si", "C", "Si", "Si", "Si", "C", "C", "C", "C", "C", "Si", "Si", "Si", "C", "Si", "Si", "C", "C", "Si", "C", "C", "C", "Si", "Si", "Si", "Au", "Au", "Au", "Au", "Bi", "Bi", "Au", "Au", "Au", "Bi", "Bi", "Au", "Au", "Au", "Au", "Bi", "Bi"], "cartesian_positions_angstrom": [[-0.925, 4.335, -13.838], [-1.992, 6.785, -12.499], [-0.866, 2.31, -11.944], [1.838, 2.192, -11.065], [-3.29, 3.952, -10.77], [-0.188, 4.708, -10.283], [-0.176, 0.455, -10.0], [1.513, 2.247, -8.508], [-3.066, 7.589, -8.465], [-1.519, 6.545, -8.427], [-1.502, 2.182, -8.416], [-3.064, 3.216, -8.464], [-0.019, 3.281, -8.398], [-4.621, 5.438, -6.986], [-6.15, 4.336, -6.939], [-3.079, 4.358, -6.97], [-1.546, 5.437, -6.917], [1.544, 5.424, -6.91], [-0.005, 4.362, -6.896], [-1.543, 6.538, -5.38], [-3.081, 3.272, -5.406], [-4.615, 6.524, -5.404], [-3.079, 7.619, -5.388], [-1.54, 2.182, -5.38], [0.002, 3.26, -5.379], [-3.079, 4.354, -3.848], [-1.539, 5.442, -3.848], [-6.157, 4.354, -3.848], [-4.618, 5.442, -3.848], [0.0, 4.354, -3.848], [-1.539, 1.088, -3.848], [-1.539, 6.531, -2.309], [-3.079, 3.265, -2.309], [-4.618, 6.531, -2.309], [-3.079, 7.619, -2.309], [-1.539, 2.177, -2.309], [0.0, 3.265, -2.309], [-3.079, 4.354, -0.77], [-1.539, 5.442, -0.77], [-6.157, 4.354, -0.77], [-4.618, 5.442, -0.77], [0.0, 4.354, -0.77], [-1.539, 1.088, -0.77], [-1.539, 6.531, 0.77], [-3.079, 3.265, 0.77], [-4.618, 6.531, 0.77], [-3.079, 7.619, 0.77], [-1.539, 2.177, 0.77], [0.0, 3.265, 0.77], [-3.079, 4.354, 2.309], [-1.539, 5.442, 2.309], [-6.157, 4.354, 2.309], [-4.618, 5.442, 2.309], [0.0, 4.354, 2.309], [-1.539, 1.088, 2.309], [-1.539, 6.531, 3.848], [-3.079, 3.265, 3.848], [-4.618, 6.531, 3.848], [-3.079, 7.619, 3.848], [-1.539, 2.177, 3.848], [0.0, 3.265, 3.848], [-3.079, 4.355, 5.386], [-1.538, 5.442, 5.397], [-6.157, 4.352, 5.388], [-4.619, 5.441, 5.387], [0.0, 4.352, 5.39], [-1.539, 1.086, 5.388], [1.536, 2.173, 6.924], [-1.538, 2.173, 6.924], [-1.537, 6.534, 6.934], [-3.08, 7.613, 6.934], [-3.075, 3.265, 6.931], [-0.002, 3.265, 6.935], [-4.618, 5.429, 8.456], [-1.543, 1.085, 8.463], [-0.008, -0.005, 8.468], [-3.079, 4.358, 8.463], [0.007, 4.349, 8.478], [-1.535, 5.44, 8.501], [-1.552, 6.585, 9.995], [-4.606, 6.484, 10.006], [0.002, 3.23, 9.999], [-3.062, 3.272, 10.001], [-1.537, 2.155, 10.013], [-3.104, 7.612, 10.026], [-4.632, 5.395, 11.509], [-1.52, 1.077, 11.509], [0.004, 0.021, 11.587], [0.232, 4.184, 11.585], [-3.2, 4.229, 11.615], [-1.46, 5.718, 12.342], [0.897, 2.416, 13.133], [-2.124, 2.567, 13.162], [-2.781, 7.715, 13.788], [-0.028, 4.397, 14.906], [-3.493, 4.569, 15.007], [-0.477, 1.3, 15.397], [-2.176, 6.978, 16.403], [-3.482, 4.237, 17.956], [1.047, 6.046, 17.872], [-4.937, 6.854, 17.566], [-2.272, 6.559, 19.176], [-0.81, 4.166, 19.075], [-2.797, 9.257, 19.537], [0.961, 5.173, 21.054], [-3.471, 6.99, 21.77], [-0.008, 7.967, 20.932]]}, "structure_relaxed_in_r2scan": {"lattice_angstrom": [[3.079, 4.354, 0.0], [-6.157, 4.354, 0.0], [0.709, -1.658, 35.275]], "species": ["Au", "Au", "Au", "Au", "Bi", "Bi", "Au", "Si", "C", "Si", "Si", "C", "C", "C", "Si", "Si", "C", "C", "Si", "Si", "C", "Si", "C", "Si", "C", "Si", "C", "Si", "C", "Si", "C", "Si", "C", "Si", "C", "Si", "C", "Si", "C", "Si", "C", "Si", "C", "Si", "C", "Si", "C", "Si", "C", "Si", "C", "Si", "C", "Si", "C", "Si", "C", "Si", "C", "Si", "C", "Si", "C", "Si", "C", "Si", "C", "Si", "Si", "Si", "C", "C", "C", "C", "C", "Si", "Si", "Si", "C", "Si", "Si", "C", "C", "Si", "C", "C", "C", "Si", "Si", "Si", "Au", "Au", "Au", "Au", "Bi", "Bi", "Au", "Au", "Au", "Bi", "Bi", "Au", "Au", "Au", "Au", "Bi", "Bi"], "cartesian_positions_angstrom": [[-0.822, 4.313, -13.851], [-2.02, 6.797, -12.505], [-0.924, 2.348, -11.897], [1.817, 2.182, -11.049], [-3.299, 3.949, -10.758], [-0.22, 4.704, -10.254], [-0.221, 0.446, -10.001], [1.51, 2.254, -8.505], [-3.068, 7.583, -8.468], [-1.518, 6.542, -8.422], [-1.493, 2.178, -8.424], [-3.059, 3.212, -8.467], [-0.022, 3.292, -8.397], [-4.622, 5.44, -6.985], [-6.15, 4.338, -6.943], [-3.079, 4.356, -6.969], [-1.55, 5.436, -6.904], [1.545, 5.425, -6.906], [-0.007, 4.366, -6.892], [-1.544, 6.538, -5.382], [-3.082, 3.271, -5.4], [-4.614, 6.529, -5.407], [-3.077, 7.62, -5.385], [-1.54, 2.182, -5.383], [0.002, 3.261, -5.373], [-3.079, 4.354, -3.848], [-1.539, 5.442, -3.848], [-6.157, 4.354, -3.848], [-4.618, 5.442, -3.848], [0.0, 4.354, -3.848], [-1.539, 1.088, -3.848], [-1.539, 6.531, -2.309], [-3.079, 3.265, -2.309], [-4.618, 6.531, -2.309], [-3.079, 7.619, -2.309], [-1.539, 2.177, -2.309], [0.0, 3.265, -2.309], [-3.079, 4.354, -0.77], [-1.539, 5.442, -0.77], [-6.157, 4.354, -0.77], [-4.618, 5.442, -0.77], [0.0, 4.354, -0.77], [-1.539, 1.088, -0.77], [-1.539, 6.531, 0.77], [-3.079, 3.265, 0.77], [-4.618, 6.531, 0.77], [-3.079, 7.619, 0.77], [-1.539, 2.177, 0.77], [0.0, 3.265, 0.77], [-3.079, 4.354, 2.309], [-1.539, 5.442, 2.309], [-6.157, 4.354, 2.309], [-4.618, 5.442, 2.309], [0.0, 4.354, 2.309], [-1.539, 1.088, 2.309], [-1.539, 6.531, 3.848], [-3.079, 3.265, 3.848], [-4.618, 6.531, 3.848], [-3.079, 7.619, 3.848], [-1.539, 2.177, 3.848], [0.0, 3.265, 3.848], [-3.082, 4.355, 5.386], [-1.541, 5.443, 5.394], [-6.16, 4.352, 5.388], [-4.622, 5.441, 5.382], [-0.002, 4.353, 5.39], [-1.542, 1.088, 5.384], [1.53, 2.174, 6.921], [-1.544, 2.175, 6.924], [-1.542, 6.536, 6.934], [-3.086, 7.614, 6.927], [-3.08, 3.267, 6.925], [-0.008, 3.266, 6.93], [-4.629, 5.431, 8.444], [-1.552, 1.087, 8.453], [-0.019, -0.002, 8.468], [-3.087, 4.362, 8.459], [-0.003, 4.349, 8.48], [-1.542, 5.444, 8.492], [-1.562, 6.587, 9.99], [-4.618, 6.486, 10.004], [-0.014, 3.233, 10.0], [-3.07, 3.276, 9.992], [-1.55, 2.151, 10.011], [-3.12, 7.614, 10.012], [-4.638, 5.386, 11.492], [-1.538, 1.064, 11.5], [-0.003, 0.011, 11.589], [0.206, 4.165, 11.606], [-3.208, 4.223, 11.617], [-1.487, 5.731, 12.3], [0.91, 2.422, 13.146], [-2.141, 2.576, 13.148], [-2.722, 7.746, 13.775], [0.108, 4.531, 14.87], [-3.387, 4.583, 15.077], [-0.372, 1.281, 15.414], [-2.138, 6.992, 16.4], [-3.474, 4.123, 18.025], [1.162, 5.936, 17.926], [-4.895, 6.896, 17.57], [-2.388, 6.515, 19.147], [-0.815, 4.206, 19.134], [-2.762, 9.238, 19.576], [0.928, 5.201, 21.147], [-3.456, 7.051, 21.803], [0.032, 7.963, 20.985]]}}], "notes_on_the_results": {"notes": ["the search could add or remove atoms at the chemical potentials given, as if from a reservoir, and the interface energy includes what that gained; had the two crystals been their only source, with pure elements left over, the same cells would give 1.96 J/m², or less if those elements reacted in turn", "in cell 1 the thin contact has sheared, changed its structure or lost its order, as most atoms in its middle have left its crystal's sites, and the interface energy includes what that gained"]}, "run_times": ["structure search with the learned potential PET-MAD (107 atoms): 623 s on 16 vCPUs (AMD EPYC).", "r²SCAN relaxation in our DFT code (107 atoms): 76 s on 16 vCPUs (AMD EPYC).", "r²SCAN single point in our DFT code (107 atoms): 292 s on 16 vCPUs (Intel Xeon)."]}